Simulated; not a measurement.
{"formula": "CsTlThBr6", "space_group": "P-31c", "property": "orbital make-up of the electronic states", "method": {"name": "r²SCAN+rVV10, with Löwdin's projections of the states", "program": "our DFT code", "known_error": "In our tests on 61 crystals, our DFT code and VASP agreed within 0.05 eV on a centre and 1 point on a share nine times in ten, but another choice of orbitals often changes a share by 10 to 60% of itself, and typically moves a centre by 0.1 eV, or by 0.3 for an early metal's d and 0.7 for a metal's p."}, "notes": ["Our DFT code projects the states on free atoms' orbitals, made orthogonal by Löwdin's method, and our own script averages over energy, so counts and shares are approximate.", "A shell's centre is the mean energy of the middle 80% of its filled states, over all its element's atoms, and its marks are the means around their 10% and 90% points. Its count includes its share of the bonds, so a formally empty shell has one too.", "Energies are from the valence-band top, and states are counted down to −12 eV, or −17 for Cs 5p, Tl 6s, Tl 6p, Th 6d and Br 4p. A shell may have gaps between its marks, so its centre is a mean and needn't be a level. Weight in a distant band can pull a mark far out, and the centre too.", "The shares of the highest filled and the lowest empty state are means over any states that are degenerate with them. Those within 0.3 eV can differ, since a flatter band nearby can outweigh that state.", "In reality the 5f states of Th are much changed by spin–orbit coupling and by correlation, which are left out, so their figures are only a rough guide.", "The rest of the states lies in shells that aren't named, such as most elements' outer s, or in no orbital, as between the atoms. Most metals' empty p shells aren't projected on, so their neighbours' counts and shares take in part of that weight.", "The empty d shell of Cs isn't projected on, so the other atoms' shares take in part of that weight.", "The d shell of Th is wide enough to take in part of the neighbours' states, so its weight in the filled states can be too high.", "The f shell of Th is empty in the free atom, so its count is mixed in from other states, and its weight in the filled states depends much on the projection.", "r²SCAN puts the empty f levels of Th too low, so their share of the lowest empty states can be too high.", "The remaining notes are on the crystal's structure and ground state.", "Without spin–orbit coupling, the gap in r²SCAN+rVV10 of a halide of Tl or Pb is typically about 10% too narrow.", "With spin–orbit coupling a gap in r²SCAN+rVV10 is usually too narrow, so it needn't be nearer the real one than the gap without."], "structure": {"cell": {"a": 8.579, "c": 11.643}, "sites": [["Cs", "2c", "1/3", "2/3", 0.25], ["Tl", "2b", 0, 0, 0], ["Th", "2d", "2/3", "1/3", 0.25], ["Br", "12i", 0.0692, 0.3856, 0.6117]], "relaxed_in": "r²SCAN+rVV10", "starting_structure": "a calculated one from the Alexandria database"}, "values": {"filled_shells": {"Cs 5p": {"electrons_per_atom": 6.0, "centre_eV": -6.67, "lower_mark_eV": -6.7, "upper_mark_eV": -6.7}, "Tl 6s": {"electrons_per_atom": 2.0, "centre_eV": -3.26, "lower_mark_eV": -4.2, "upper_mark_eV": -0.3}, "Tl 6p": {"electrons_per_atom": 0.7, "centre_eV": null, "lower_mark_eV": null, "upper_mark_eV": -1.0}, "Th 6d": {"electrons_per_atom": 2.1, "centre_eV": null, "lower_mark_eV": null, "upper_mark_eV": -1.2}, "Th 5f": {"electrons_per_atom": 0.6, "centre_eV": -0.93, "lower_mark_eV": -1.5, "upper_mark_eV": -0.3}, "Br 4p": {"electrons_per_atom": 5.4, "centre_eV": -1.26, "lower_mark_eV": -2.3, "upper_mark_eV": -0.4}}, "shares_within_0.3_eV_of_the_valence_band_top_percent": {"Br 4p": 87, "Tl 6s": 9, "Th 5f": 3, "Th 6d": 1, "the rest": 1}, "shares_within_0.3_eV_of_the_conduction_band_bottom_percent": {"Th 5f": 69, "Tl 6p": 20, "Th 6d": 7, "Br 4p": 1, "the rest": 4}, "shares_of_the_highest_filled_state_percent": {"Br 4p": 74, "Tl 6s": 23, "Th 5f": 2, "the rest": 1}, "shares_of_the_lowest_empty_state_percent": {"Tl 6p": 52, "Th 5f": 21, "Th 6d": 17, "Br 4p": 1, "the rest": 9}}, "ground_state": {"method": "r²SCAN+rVV10", "program": "our DFT code", "energy_above_hull_meV_per_atom": 74, "magnetic_order": "none"}, "notes_on_the_results": {"notes": ["Part of Tl 6p lies far down, among the s bands, which pull its lower mark down to −13.4 eV, and can pull its centre too, which comes out at −3.70 eV, so neither is given as a value.", "Part of Th 6d lies far down, among the s bands, which pull its lower mark down to −13.5 eV, and can pull its centre too, which comes out at −3.22 eV, so neither is given as a value.", "The highest energy at which Cs 5p holds most of the states is −6.65 eV, and the next band begins 2.40 eV above that.", "These states are calculated without spin–orbit coupling, which would split Br 4p, Cs 5p, Th 5f, Th 6d and Tl 6p."]}, "run_times": {"this_property": ["Our DFT code, r²SCAN+rVV10 single point with density of states (18 atoms, 48 k-points, 320-point k-mesh for the density of states): 43 s on 16 vCPUs (Intel Xeon)."]}}